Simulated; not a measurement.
{"what": "Modifying a surface, as before an etch: added HF, on GaN(10-10), with one NH₂ on each top Ga and one H on each top N", "coverage": "6 HF molecules in the cell, which is 6.1 per nm², or 1 for each (1×1) cell of the unreconstructed face", "series": "The coverage changes, through 1, 2, 4, 6 and 8 in the cell.", "method": "Plane-wave PAW DFT in our DFT code, with a smooth cutoff centred on 570 eV, a Γ-centred 2×2 mesh, a dipole correction, and Gaussian smearing of 0.02 eV, extrapolated to zero. Slabs and gases were relaxed in r²SCAN+rVV10. RPBE, rev-vdW-DF2 and HSE06 are single points on the r²SCAN+rVV10 structures and lattice, and of those only rev-vdW-DF2 has dispersion. The cell keeps the untreated lattice, so a modified layer can be strained. Energies have no zero-point, thermal or spin–orbit terms, and none is a barrier. Each slab's energy had a search for lower electronic states, spin-polarised ones included (a lighter one in HSE06). Each gas is the lowest of a few shapes, in each functional's own lowest spin, which needn't be the measured ground state.", "starting_surface": "Ga₄₈H₃₆N₆₀, over 98.6 Å². The slab was cut from the bulk crystal, with 4 bilayers and the same ending on its back. That and the lowest 2 bilayers are held. The best arrangements from annealing with the learned potential PET-MAD-S were at most 0.01 eV lower in DFT.", "search": "Basin hopping with short anneals, on the learned potentials PET-MAD-XS and PET-MAD-S (1.6), which have no spin, tried 20,039 structures, with the added atoms on the surface, in its bonds and beneath it. The lowest structures on like materials, at a neighbouring coverage (after a further search) and with other added elements were also tried here, first on a learned potential. The surface's own atoms could move, but none was added or lost. A structure didn't count if a molecule had come off (but for a hydride that hydrogen bonds hold), if two like added atoms had bonded, if one lay among the held atoms, or if it stood over 6 Å above the starting top. DFT calculated 16 of them and relaxed 12, with PET-MAD-S choosing the optimiser's steps. The lowest in this cell needn't be the real surface's form, nor one that it can reach.", "known_errors": "This surface's values haven't been checked against measurements. On elemental metals, r²SCAN+rVV10 overbound 14 measured adatoms by a mean 12% of their bonds (0.41 eV), and RPBE erred by 5%. Against nine measured enthalpies of reactions among main-group gases, the bare electronic energies were off by a mean 2% (0.16 eV) in r²SCAN+rVV10, 8% in RPBE, 5% in rev-vdW-DF2 and 2% in HSE06. Against four of tungsten's fluorides, which also lack spin–orbit coupling, r²SCAN+rVV10 overbound by a mean 7% (0.9 eV). Removal energies haven't been checked against measurements, and aren't etch rates. They can jump by several eV between coverages, with how well the hole heals. Of about 1,600 whose remaining atoms another calculation also reached, a fifth were over 10% lower with the rest in its lowest known form. RPBE's removal energies can be far below the others'. In one test each on Si, TiN and HfO₂, relaxing the slabs in RPBE at its own volume raised them by 1, 5 and 19% (up to 0.65 eV), which closed under a fifth of that difference. A second search, twice as hard and from another seed, ended over 0.05 eV a cell above or below the first in 3 of 78 plain overlayers, and in 33 of 76 rebuilt layers. Those 33 differed by a median 3% of the mean reaction energy (0.04 eV), and four by over 10%. On the same structures and one k-point, VASP differed from our DFT code by a mean 0.7% in both 173 reaction energies (0.01 eV) and 100 removal energies (0.03 eV).", "lowest_structure_in_r²SCAN+rVV10": "The added atoms lie on the surface, and break none of its back bonds. Still whole: 0 of the 6 HF. Formed, and still on the surface: 6 NH₃ (3 bonded to an atom of the surface).", "reaction_energies_eV (negative is downhill)": [{"reaction": "HF(g) → HF(surface, split or whole)", "mean_from_the_starting_surface": {"r²SCAN+rVV10": -1.42, "RPBE": -0.99, "rev-vdW-DF2": -1.3, "HSE06": -1.19}, "methods_on_its_sign": "they agree", "mean_from_4_to_6_in_the_cell": {"r²SCAN+rVV10": -1.43, "RPBE": -1.06, "rev-vdW-DF2": -1.39, "HSE06": -1.26}}], "taking_off_an_atom": {"about": "The energy to take one atom of the surface into the gas, alone or with ligands from within 5 Å. PET-MAD-S ranked up to 12 unlike atoms that have enough within that reach, mostly with only their own and the nearest others, and DFT relaxed what the easiest of those left behind. That had no further search, so each value is an upper bound on its reaction's energy in this cell. A lone atom was taken from a modified site. Bonds and moves are net changes, since a like atom can drop into the hole. Only these products were tried.", "from_this_surface": [{"leaves_as": "GaF₃(g)", "its_unpaired_electrons_in_r²SCAN+rVV10": 0, "energy_eV": {"r²SCAN+rVV10": 4.88, "RPBE": 2.81, "rev-vdW-DF2": 4.45, "HSE06": 4.05}, "methods_on_the_sign": "they agree", "bonds_cut": {"Ga–N": 4, "Ga–F": 2}, "its_ligands": "It had none of its 3 ligands, and took 3 from other atoms.", "atoms_tried": 10, "largest_move_of_the_rest_Å": 2.18}, {"leaves_as": "NH₃(g)", "its_unpaired_electrons_in_r²SCAN+rVV10": 0, "energy_eV": {"r²SCAN+rVV10": 0.58, "RPBE": 0.17, "rev-vdW-DF2": 0.53, "HSE06": 0.41}, "methods_on_the_sign": "they agree", "its_ligands": "It had 3 of its 3 ligands already.", "atoms_tried": 10, "largest_move_of_the_rest_Å": 0.34}]}, "the_modified_layer": {"about": "All in r²SCAN+rVV10, as means over each group. For the surface's own atoms, two numbers are the values before and after the modification. Bonds are judged by distance. A back bond joins two of the starting surface's atoms, other than H and terminal groups, and counts as broken once it's 25% longer or another atom has gone into it. ICOHP (more negative for a stronger covalent bond, and not a bond energy) and the bond order ICOBI come from our DFT code's own, still provisional projection, and compare only between bonds of the same elements. Bader's charges are left out where their basins are in doubt. Löwdin's depend on the projection, and show only trends.", "added_atoms": [{"atoms": "3 F, bonded to 1 Ga", "height_over_those_Å": 1.54, "Bader_charge_e": -0.78, "Löwdin_charge_e": -0.53, "F–Ga": {"length_Å": 1.837, "ICOHP_eV": -6.01, "ICOBI": 0.53}}, {"atoms": "2 F, held by hydrogen bonds alone", "Bader_charge_e": -0.82, "Löwdin_charge_e": -0.64}, {"atoms": "1 F, bonded to 2 Ga", "height_over_those_Å": 1.3, "Bader_charge_e": -0.8, "Löwdin_charge_e": -0.51, "F–Ga": {"length_Å": 2.023, "ICOHP_eV": -3.65, "ICOBI": 0.31}}, {"atoms": "6 H, bonded to 1 N", "height_over_those_Å": 0.45, "Bader_charge_e": 0.41, "Löwdin_charge_e": 0.33, "H–N": {"length_Å": 1.022, "ICOHP_eV": -8.87, "ICOBI": 0.85}}], "lowest_and_highest_added_atom_over_the_starting_top_Å": [-1.07, 2.28], "mean_distance_to_the_nearest_like_added_atom_Å": {"F": 3.22, "H": 3.18}, "the_surface's_atoms": [{"atoms": "1 Ga, bonded to 1 F of the added atoms", "rise_Å": -0.13, "Bader_charge_e": [1.69, 1.78], "change_of_Löwdin_charge_e": 0.12, "back_bonds_an_atom": {"before": 3.0, "kept": 3.0}, "kept_back_bonds": {"to": "N", "length_Å": [1.954, 1.917], "ICOHP_eV": [-5.46, -5.9], "ICOBI": [0.643, 0.683]}}, {"atoms": "2 Ga, bonded to 2 F of the added atoms", "rise_Å": 0.1, "Bader_charge_e": [1.69, 1.87], "change_of_Löwdin_charge_e": 0.17, "back_bonds_an_atom": {"before": 3.0, "kept": 3.0}, "kept_back_bonds": {"to": "N", "length_Å": [1.954, 1.989], "ICOHP_eV": [-5.46, -5.06], "ICOBI": [0.643, 0.583]}}, {"atoms": "3 N, bonded to 1 H of the added atoms", "rise_Å": 0.4, "Bader_charge_e": [-1.31, -1.24], "change_of_Löwdin_charge_e": 0.16}, {"atoms": "1 lifted N, bonded to 1 H of the added atoms", "rise_Å": 2.0, "Bader_charge_e": [-1.31, -1.15], "change_of_Löwdin_charge_e": 0.08}, {"atoms": "1 lifted N, bonded to 2 H of the added atoms", "rise_Å": 1.6, "Bader_charge_e": [-1.31, -1.15], "change_of_Löwdin_charge_e": 0.08}], "broken_back_bonds_in_the_cell": 0, "held_by_hydrogen_bonds_alone": {"NH₃": 3, "F⁻": 2}}, "levels_eV": {"about": "The edges are the highest filled and lowest empty levels on the mesh, from the vacuum over the top face. The whole slab's are often states of its untreated back, so the upper half's take only levels with a third or more of their weight above about the starting slab's middle, and can jump by 1 eV or more as a level crosses that share. They are a thin slab's, which may be surface states, and aren't the bulk's ionisation energy or electron affinity.", "edges": {"r²SCAN+rVV10": {"before": {"whole_slab": [-5.07, -2.49], "upper_half": [-5.35, -2.49]}, "after": {"whole_slab": [-5.33, -2.74], "upper_half": [-5.68, -2.74]}}, "HSE06": {"before": {"whole_slab": [-5.7, -2.14], "upper_half": [-5.94, -2.14]}, "after": {"whole_slab": [-6.0, -2.43], "upper_half": [-6.28, -2.43]}}}, "rise_of_the_vacuum_level_over_the_held_atoms'_potential": {"r²SCAN+rVV10": 0.26, "RPBE": 0.26, "rev-vdW-DF2": 0.26, "HSE06": 0.3}}, "other_structures": {"others_that_r²SCAN+rVV10_relaxed_to_within_0.01_to_0.2_eV_a_cell": 3, "some_with_other_sites_or_bonds (which needn't be the next lowest)": [{"r²SCAN+rVV10_energy_above_this_one_eV_a_cell": 0.31, "added_atoms": "6 H bonded to 1 N; 2 F bonded to 1 Ga; 2 F bonded to 2 Ga; 2 F held by hydrogen bonds alone. Broken bonds of the surface's own: 0."}, {"r²SCAN+rVV10_energy_above_this_one_eV_a_cell": 0.62, "added_atoms": "6 F bonded to 1 Ga; 6 H bonded to 1 N. Broken bonds of the surface's own: 4."}]}, "structure": {"about": "Relaxed in r²SCAN+rVV10, in Cartesian Å, and without its 96 deepest atoms.", "cell": [[10.845, 0.0, 0.0], [-4.937, 9.095, 0.0], [0.0, 0.0, 34.0]], "added": ["H 4.09 5.91 18.34", "H 4.55 1.63 17.92", "H 5.44 2.48 16.82", "H -0.49 3.97 16.65", "F 6.95 3.29 16.18", "H 1.39 8.24 15.71", "H 6.99 6.33 15.68", "F 2.92 7.78 15.67", "F -2.08 7.21 15.23", "F 0.23 1.89 15.12", "F 3.94 3.96 15.09", "F 1.40 4.14 14.99"], "others": ["N 4.08 5.86 17.33", "H 3.67 4.98 17.05", "H 3.48 6.60 16.96", "N 4.64 1.85 16.93", "H -1.25 5.41 16.85", "H 3.82 2.38 16.66", "H -2.15 4.06 16.57", "N -1.28 4.53 16.34", "H 5.41 5.93 16.14", "H 5.13 0.36 16.01", "H 7.85 1.92 15.91", "H 8.22 0.25 15.68", "H 6.46 4.77 15.68", "H 9.43 1.42 15.63", "H -0.28 7.92 15.59", "N 6.18 5.75 15.44", "N 0.45 8.62 15.43", "N 8.45 1.23 15.42", "H -0.96 4.92 14.50", "H 7.13 3.40 14.46", "H 4.57 7.99 14.45", "H 1.98 6.57 14.44", "H 1.54 0.49 14.42", "H 4.35 2.04 14.41", "Ga 0.26 3.07 13.69", "Ga 2.89 4.49 13.69", "Ga 5.73 6.04 13.56", "Ga 0.47 9.08 13.53", "Ga 8.23 1.54 13.50", "N 4.84 7.77 13.49", "N -0.78 4.71 13.49", "N 2.06 6.25 13.47", "Ga -2.31 7.57 13.46", "N 1.73 0.17 13.46", "N 4.50 1.69 13.46", "N 7.27 3.21 13.45", "N 7.12 0.19 12.66", "Ga 0.32 6.04 12.65", "N 4.62 4.77 12.64", "N -0.91 1.75 12.63", "N 7.43 6.25 12.63", "Ga -0.02 0.05 12.62", "N -0.60 7.76 12.62", "Ga 3.12 7.58 12.61", "N 1.88 3.20 12.61", "Ga 8.37 4.55 12.61", "Ga 5.55 3.08 12.60", "Ga 2.79 1.53 12.58"]}, "run_times": ["r²SCAN+rVV10 relaxation of the starting surface in our DFT code, with other functionals' single points (144 atoms): 1,325 s on 16 vCPUs (Intel Xeon).", "r²SCAN+rVV10 relaxations of a gas in our DFT code, with other functionals' single points, 3 runs (2 to 4 atoms): 56 to 1,851 s each on 8 vCPUs (AMD EPYC, Intel Xeon).", "relaxations with the treatment undone, on the learned potential PET-MAD-S (1.6): 36 s on 16 vCPUs (AMD EPYC 9755).", "HSE06 single points in our DFT code, from r²SCAN+rVV10's states, 2 runs (144 to 156 atoms): 49 to 97 s each on one H100.", "basin hopping on the learned potentials PET-MAD-XS and PET-MAD-S (1.6), 5 runs (156 atoms): 5,091 to 10,993 s each on 16 vCPUs (AMD EPYC, Intel Xeon).", "r²SCAN+rVV10 relaxations of a coverage's candidates in our DFT code, with other functionals' single points (156 atoms): 3,915 s on 16 vCPUs (AMD EPYC 9755).", "relaxations with a learned potential, and not DFT, 4 runs (156 atoms): 1 to 3 s each on one shared H100.", "r²SCAN+rVV10 relaxations of the surfaces that products leave behind, in our DFT code, with other functionals' single points (152 atoms): 1,797 s on 16 vCPUs (AMD EPYC)."]}